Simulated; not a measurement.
{"formula": "La4Ir2Br", "space_group": "R-3m", "property": "Mössbauer parameters", "of": {"nucleus": "193Ir"}, "method": {"name": "r²SCAN+rVV10", "program": "dft", "known_error": "These runs use's own PAW data, which differ from the ground state's."}, "notes": ["Spin–orbit coupling is left out, which can move the gradients at and beside Ir. In our tests it moved some heavy elements' by next to nothing, and Bi's in Bi₂Se₃ by over half."], "structure": {"cell": {"a": 4.21, "c": 43.206}, "sites": [["La", "6c", 0, 0, 0.1239], ["La", "6c", 0, 0, 0.279], ["Ir", "6c", 0, 0, 0.4228], ["Br", "3a", 0, 0, 0]], "relaxed_in": "r²SCAN+rVV10", "starting_structure": "a calculated one from the Alexandria database"}, "values": {"sites": {"Ir": {"isomer_shift_mm_per_s": 3.83, "quadrupole_splitting_mm_per_s": -1.66, "Vzz_1e21_V_per_m2": -10.8, "asymmetry": 0, "Vzz_axis": "along c"}}}, "ground_state": {"method": "r²SCAN+rVV10", "program": "dft", "energy_above_hull_meV_per_atom": 27, "magnetic_order": "none"}, "notes_on_the_results": {"notes": ["The parameters are for atoms at rest. Velocities are for the γ ray of 73 keV. The splitting has the sign of eQVzz, for the ground level's tabulated quadrupole moment Q of +751 mb (Stone, IAEA, INDC(NDS)-0833, 2021).", "By Löwdin's projections in the DFT code, Ir's d orbitals hold 8.10 electrons, and dxy + dx²−y² − (dxz + dyz)/2 − dz² is −0.02, with z along the axis of Vzz. These counts move charge from anions to cations, so they compare only between sites with like neighbours, and to about 0.03 electron. A positive imbalance makes Vzz more positive, but uneven p orbitals, which aren't counted, often outweigh it.", "The isomer shift is against Ir metal, from the density at the nucleus by a straight line that is fitted to the measured shifts of 7 sites. So few sites make the known error itself unsure, and five of them are complex ions, which we calculated in salts of our own choice."]}, "run_times": {"this_property": ["r²SCAN+rVV10 single point with electric field gradients (7 atoms, 2,000 k-points): 3.2 min on 4 vCPUs (Intel Xeon).", "r²SCAN+rVV10 single point with electric field gradients on a coarser k-mesh as a check (7 atoms, 1,024 k-points): 56 s on 4 vCPUs (Intel Xeon).", "r²SCAN+rVV10 single point (7 atoms, 432 k-points): 34 s on 4 vCPUs (Intel Xeon).", "Together these used 19 vCPU-minutes."]}}